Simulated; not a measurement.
{"title": "H• breaking the Si–O back bond of (*O)₂(*SiH)SiH, from the Si side, on Si(100)-(2×1), with one H on each dimer atom", "sort": "a radical's attack on a back bond", "process": "chemical etching, by neutral molecules or atoms in a vacuum, with no ions, light or solvent", "equation": "(*O)₂(*SiH)SiH + H(g) → (*O)(*SiH)SiH₂ + *O•", "notation": "A star marks an atom that is bound to the rest of the solid, a dot a dangling bond, and (g) one molecule or atom in the gas.", "surface": "Si(100)-(2×1), with one H on each dimer atom. An O atom was put into each of two of the reacting atom's bonds to the solid.", "molecules": ["H, hydrogen atom"], "series": [{"series": "A radical breaks one of a surface atom's bonds (the etchant: H; the surface: Si(100)-(2×1), with one H on each dimer atom; the site: 1; the atom's end groups: H; the atom's bonds to the solid: 3; the atom that the radical attacks: the reacting one; the O atoms in its back bonds: 2; the kind of bond: one to the solid)", "what_changes": "the bond", "here": "to *O (a back bond)"}, {"series": "A radical breaks one of a surface atom's bonds (the etchant: H; the surface: Si(100)-(2×1), with one H on each dimer atom; the site: 1; the bond: to *O (a back bond); the atom's end groups: H; the atom's bonds to the solid: 3; the O atoms in its back bonds: 2)", "what_changes": "the atom that the radical attacks", "here": "the reacting one"}, {"series": "A radical breaks one of a surface atom's bonds (the etchant: H; the surface: Si(100)-(2×1), with one H on each dimer atom; the site: 1; the bond: to *O (a back bond); the atom's end groups: H; the atom's bonds to the solid: 3; the atom that the radical attacks: the reacting one)", "what_changes": "the O atoms in its back bonds", "here": "2"}], "method": {"slab": "The slab was cut from the bulk crystal, with 7 atomic layers and an H-capped back. The lowest 2 layers and their H are held. For this record DFT relaxed all but the 32 held atoms of the slab's 82 (Si₅₆H₂₄O₂), in a periodic cell of 10.87 by 10.87 Å at 90° (1.18 nm²) that is 25 Å high.", "dft": "Plane-wave PAW DFT, with a cutoff of 540 eV (around which the plane waves fade out), a 2×2 mesh of k-points shifted from Γ by 0.5 and 0.5 of a step, Gaussian smearing of 0.01 eV and a dipole correction. Each gas is one molecule in a box, at the same cutoff. Structures were converged on r²SCAN+rVV10's own forces, to 0.03 eV/Å unless a doubt says otherwise, by our optimiser, in which a learned potential only chooses the next point. Each energy is then a single point with a search for lower electronic states, magnetic ones included. The values in HSE06-D3(BJ), rev-vdW-DF2 and RPBE are such single points on r²SCAN+rVV10's structures, and not those methods' own minima or saddles. RPBE has no dispersion term, so can put a state that dispersion binds, as it does a large adsorbed molecule, far too high.", "search": "Paths were searched with the potential PET-MAD (PET-MAD-S 1.6, learned from r²SCAN without spin), with D3(BJ) added. From 2 choices of reacting atoms it relaxed 80 poses with the bonds half made, tried to climb from 6 of them to saddles, and drove the bonds from 26 other starts, and found 0 paths. A path, or another reaction altogether, may exist. Beside those counts, a second search from 28 new starts, with another learned potential, offered DFT no further path. Paths that begin after some other reaction were refused. That was so for 2 of the first search's tries, so another reaction may come first. Products with no other broken bond were also sought from every side of the bond. In a further try DFT led the etchant to the bond along 2 open lines, which PET-MAD had helped to choose. On a line, one of the etchant's atoms was held near points 0.2 Å apart while the rest relaxed roughly, and was then let go. Saddles were sought freely from the humps of any line that ended as asked. Of 2 starts, none gave the step's new bonds with no other change, and 2 took the etchant to another atom or bond.", "zero_point_terms": "They are harmonic, from the vibrations of 10 atoms at and around the reacting bonds, with all the others held.", "warnings": "The optimiser's points go through the program's interface for dynamics, which can warn of a trajectory's energy whenever the search jumps to an unrelated structure. A real change of electronic state at a given structure shows against its single point, and is then listed as a doubt."}, "known_errors": ["For five abstractions of H from silanes and germane by H or Br atoms in the gas, whose measured activation energies are 0.03 to 0.22 eV, r²SCAN+rVV10 and HSE06-D3(BJ) gave no barrier, and CCSD(T) on r²SCAN+rVV10's paths was 67% too low, so all missed our mark. The highest step of one atom's removal didn't predict the measured activation energies of eight whole etches of Si and SiO₂, and missed our mark. Three of those, all by halogens or their atoms, had a stage for which no path to a stable product was found, and the other five were off by 0.8 eV on average (about 80%).", "In a random 44 steps with a whole barrier, a harder search from another seed moved that by a mean 0.04 eV (3%), and lowered no highest saddle by over 0.05 eV, but in two it found only a barrier 0.3 or 0.5 eV (5 or 48%) higher. Of eight with a partial or stray path, it lowered one by 1.05 eV (75% of those barriers' mean). Of 11 with no barrier, it gave a saddle in one. ", "Energies are electronic ones, extrapolated to no smearing, with no zero-point, thermal or entropy terms and no spin–orbit coupling. They hold for this slab and coverage, and the slab's size wasn't varied for this case.", "So the lack of a path doesn't show that this step is hard."], "doubts": ["Semilocal DFT spreads an unpaired electron too widely, which usually lowers a radical's barriers, and can remove them.", "This is the flat monohydride, whereas a wafer that was last cleaned in HF is rougher and richer in H.", "Some of these results are doubtful; see the notes after them."], "reacting_bonds": {"mechanism_searched": "The radical binds to the reacting Si atom, and the bond parts. An attack on the bond's other atom is another step.", "where_the_product's_search_began": "directly", "bonds_to_form": ["Si49–H83"], "bonds_to_break": ["Si49–O82"]}, "outcome": "No path for this step was found, so the barrier is unknown. The search ended thus: “The search with the potential found no path.” The product is the lowest that a separate search with the potential found, relaxed by DFT.", "values": [{"quantity": "barrier", "definition": "No path was found.", "eV": null}, {"quantity": "reaction energy, with further reactions", "definition": "The energy of the surface after the step less that of the reactants apart. It's negative where the step releases energy. It isn't that of the equation as written, since other bonds have changed too (in the surface after the step, Si50–O82 formed, and Si41–Si50 and Si48–O81 parted).", "eV": {"r²SCAN+rVV10": -1.75, "HSE06-D3(BJ)": -1.65, "rev-vdW-DF2": -1.81, "RPBE": -1.58}, "agreement": "The slab's 3 methods with dispersion agree on the sign, and span 0.16 eV, or 9% of r²SCAN+rVV10's value. RPBE, without dispersion, has the same sign as r²SCAN+rVV10.", "zero_point_term_to_add_eV": {"r²SCAN+rVV10": 0.2}}], "states": {"about": "All of these are r²SCAN+rVV10's, unless a key names another method. An atom's number is its place in the cell, and a bonded neighbour is any atom within about 1.3 times the sum of the covalent radii, which at a saddle can be a mere contact. Energies count from the surface before the step, with any arriving gas far away. Stiff vibrations are the harmonic ones above 1300 cm⁻¹, of the atoms around the reacting bonds alone. Bader's charges are left out where their basins were doubtful, and on a slab with covalent bonds between like atoms, where their signs can mislead. Löwdin's are on another scale, and are too positive by the electrons that their orbitals miss, as their mean shows. Atoms' moments are Hirshfeld's. A slab's gap and edges are those of the whole thin slab at its k-points, surface states and underside included, so they aren't the material's own. Those points omit Γ, so they can overstate even the slab's gap, and serve only to compare states. The dipole is the whole cell's, and is positive where its positive end is on top.", "in_order": [{"state": "the surface before the step", "is": "a minimum", "lengths_Å": {"Si49–O82": 1.62}, "stiff_vibrations_per_cm": [2148, 2224], "bonded_neighbours_Å": {"Si49": "H73 1.48, O81 1.62, O82 1.62, Si52 2.40", "O82": "Si49 1.62, Si41 1.65"}, "loewdin_charges_e": {"Si49": 1.2, "O82": -0.8, "mean of all atoms": 0.04}, "gap_eV": {"r²SCAN+rVV10": 1.77, "HSE06-D3(BJ)": 2.23}, "band_edges_from_the_vacuum_eV": {"r²SCAN+rVV10": {"highest_filled": -5.24, "lowest_empty": -3.47}, "HSE06-D3(BJ)": {"highest_filled": -5.51, "lowest_empty": -3.28}}, "dipole_e_Å": 0.0, "angles_deg": {"Si49–O82–Si41": 139}}, {"state": "the arriving gas", "is": "an atom of H", "bonded_neighbours_Å": {"H83": "none"}, "loewdin_charges_e": {"H83": 0.0, "mean of all atoms": 0.0}, "moments_muB": {"molecule": 1.0, "H83": 1.0}}, {"state": "the surface after the step", "is": "a minimum", "energy_eV": -1.75, "lengths_Å": {"Si49–H83": 1.48, "Si49–O82": 3.23}, "stiff_vibrations_per_cm": [2148, 2190, 2213], "bonded_neighbours_Å": {"Si49": "H83 1.48, H73 1.49, O81 1.67, Si52 2.36", "O82": "Si41 1.64, Si50 1.65", "H83": "Si49 1.48"}, "loewdin_charges_e": {"Si49": 0.8, "O82": -0.79, "H83": -0.09, "mean of all atoms": 0.04}, "moments_muB": {"cell": 1.0, "Si48": 0.48}, "gap_eV": {"r²SCAN+rVV10": 0.84, "HSE06-D3(BJ)": 1.17}, "band_edges_from_the_vacuum_eV": {"r²SCAN+rVV10": {"highest_filled": -4.42, "lowest_empty": -3.58}, "HSE06-D3(BJ)": {"highest_filled": -4.57, "lowest_empty": -3.4}}, "dipole_e_Å": 0.05, "other_bonds_since_the_reactants": "Si41–O81 and Si50–O82 formed, and Si41–Si50 and Si48–O81 parted"}]}, "structures": {"about": "Positions in Å of the reacting groups and the atoms that hold them, with the vacuum along +z. The minima and saddles are r²SCAN+rVV10's. The slab is periodic in its plane, so two bonded atoms may be printed a cell apart.", "the surface before the step": "Si41 4.31 6.91 13.76; Si49 3.45 4.71 15.72; Si50 6.11 7.79 14.90; Si52 5.07 3.08 15.05; H73 3.36 4.79 17.20; O81 1.96 4.42 15.13; O82 3.73 6.19 15.13", "the surface after the step": "Si41 3.96 6.66 13.76; Si49 3.72 4.59 15.90; Si50 6.31 7.83 15.24; Si52 5.21 2.97 15.06; H73 4.44 5.45 16.89; O81 3.15 5.54 14.66; O82 4.73 7.51 14.93; H83 2.55 3.99 16.59"}, "notes_on_the_results": {"doubts": ["By the surface after the step, Si50–O82 formed, and Si41–Si50 and Si48–O81 parted too. The equation doesn't show that, and the energies include it."]}, "run_times": ["relaxations with the learned potential PET-MAD and D3(BJ) (82 atoms): 89 s on 8 vCPUs (AMD EPYC).", "r²SCAN+rVV10 relaxation, with the learned potential PET-MAD choosing the steps, 6 runs (82 to 83 atoms): 31 to 504 s each on 16 vCPUs (AMD EPYC, AMD EPYC 9755, Intel Xeon).", "r²SCAN+rVV10 single point, with a search for lower electronic states, 6 runs (82 to 83 atoms): 45 to 537 s each on 16 vCPUs (AMD EPYC, Intel Xeon).", "search for the step's paths with the learned potential PET-MAD and D3(BJ), 2 runs (83 atoms): 1,466 to 2,556 s each on 16 vCPUs (AMD EPYC).", "starts for a second search with the learned potential PET-MAD and D3(BJ), 2 runs (83 atoms): 142 to 227 s each on 8 vCPUs (AMD EPYC).", "searches for saddles and their ends with a learned potential, and not DFT, 2 runs (83 atoms): 37 to 95 s each on one shared H100.", "search for the lowest product with the learned potential PET-MAD and D3(BJ), 2 runs (83 atoms): 218 to 266 s each on 16 vCPUs (AMD EPYC).", "r²SCAN+rVV10 relaxation of a molecule in the DFT code, with the learned potential PET-MAD choosing the steps (1 atoms): 45 s on 8 vCPUs (Intel Xeon).", "r²SCAN+rVV10 single point of a molecule in the DFT code, with a search for lower electronic states (1 atoms): 28 s on 8 vCPUs (AMD EPYC).", "rev-vdW-DF2 single point of a molecule in the DFT code, with a search for lower electronic states (1 atoms): 44 s on 8 vCPUs (Intel Xeon).", "RPBE single point of a molecule in the DFT code, with a search for lower electronic states (1 atoms): 71 s on 8 vCPUs (Intel Xeon).", "HSE06-D3(BJ) single point of a molecule in the DFT code, with a search for lower electronic states (1 atoms): 74 s on 8 vCPUs (Intel Xeon).", "rev-vdW-DF2 single point, with a search for lower electronic states, 3 runs (82 to 83 atoms): 63 to 90 s each on 16 vCPUs (AMD EPYC, AMD EPYC 9755, Intel Xeon).", "RPBE single point, with a search for lower electronic states, 3 runs (82 to 83 atoms): 49 to 150 s each on 16 vCPUs (Intel Xeon).", "HSE06-D3(BJ) single point, with a search for lower electronic states, 3 runs (82 to 83 atoms): 214 to 295 s each on 16 vCPUs (AMD EPYC, Intel Xeon).", "r²SCAN+rVV10 force constants by finite differences in the DFT code, 4 runs (82 to 83 atoms): 604 to 1,767 s each on 16 vCPUs (AMD EPYC 9755).", "r²SCAN+rVV10 force constants by finite differences in the DFT code (1 atoms): 167 s on 8 vCPUs (Intel Xeon).", "search for open lines to the bond with the learned potential PET-MAD and D3(BJ) (83 atoms): 353 s on 16 vCPUs (AMD EPYC).", "r²SCAN+rVV10 search for a direct attack in the DFT code, with the learned potential PET-MAD choosing the steps, 2 runs (83 atoms): 580 to 714 s each on 16 vCPUs (AMD EPYC, Intel Xeon).", "search for an intact product with the learned potential PET-MAD and D3(BJ) (83 atoms): 503 s on 16 vCPUs (AMD EPYC)."]}